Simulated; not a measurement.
{"material": "amorphous SiO₂/largely crystalline HfO₂ with an oxide layer of Tm, at 3.6×10¹⁴ cations/cm²", "family": "thinner and thicker dipole layers between amorphous silica and largely crystalline hafnia", "design": {"dopant": "Tm", "codopant": null, "share": 50, "cations": 4}, "added_cations_1e14_per_cm2": {"Tm": 3.63}, "method": "Learned potentials made this structure. NEP89 quenched the two films, and PET-MAD relaxed them, and then, with every mass set to 25 u, melted the middle of the stack at 5000 K, held it at 3200 K for 4.5 ps, cooled it to 1400 K in 9 ps and then to 100 K, and relaxed it. r²SCAN in our DFT code at 500 eV (PAW, Γ point, dipole correction) then relaxed it for up to 12 steps, towards 0.12 eV/Å. Atoms tagged 0 stayed where the potentials put them, and those tagged 2 moved as one body. The undoped stacks' and crystalline oxides' values were calculated beforehand in our DFT code, with the same PAW files. A threshold shift is the vacuum step of a blank, which is the same stack with a layer of HfO₂, less this stack's. The learned potential is poor for open 4f shells, so it melted Lu in place of Tm, and only the DFT relaxation tells the two apart. There Tm is trivalent, with its 4f electrons held in the core, so their levels are left out of the gap. The blank's layer has as many cations as this one. What HSE06 adds to the blank is taken from a blank with eight. No cell was tested for whether bonds still join the silica to the hafnia.", "check_against_measurements": "At this dose the method failed its check. With La, Al and Y, mean shifts from the blank were 0.165 V off, where predicting no shift gives 0.166, though the three came out in the measured order. From the stack with no layer, which wasn't the check's zero, they were 0.05 V off. The measured values were interpolated or scaled from other doses, and the other elements and quantities are unchecked at this one. No measured shift was compared for Tm.", "limits": "There is no silicon channel, gate metal or fixed charge, and the layer was put at the interface by hand. The potentials have no explicit long-range electrostatics. PET-MAD's energies favour large dipoles more than r²SCAN's do, so it probably exaggerates differences between layers. The slab's free faces can set its gap. The melt's height is fixed by an assumed volume for each oxide, which the added thickness mostly repeats.", "note": "This is one small glass. Its step scatters from glass to glass by 0.6 to 1.2 V, depending on the layer, so only the mean of many is a prediction. A state's shares are as our DFT code divides it among the atoms, and another division would give other shares.", "caution": "Some of these results are doubtful; see the notes after them.", "zero_of_the_shifts": "The blank only adds HfO₂ to HfO₂, which should shift nothing, yet its vacuum step lies 0.21 ± 0.05 V from that of the stack with no layer, for an unknown cause. So the zero of these shifts is unsure by about that much, and those from the blank were mostly more negative than the measured ones. This layer's mean shift is negative from the blank and positive from the stack with no layer, so the calculation doesn't show which way it moves a threshold.", "threshold_shift_of_all_cells_V": {"mean": -0.012, "standard_error": 0.068, "cells": 128, "mean_from_the_stack_with_no_layer": 0.201}, "r2SCAN": {"vacuum_step_hafnia_less_silica_eV": -1.606, "slab_gap_eV": 4.261, "highest_filled_state_shares": {"O": 0.94, "Si": 0.0, "Hf": 0.05, "Tm": 0.01}, "lowest_empty_state_shares": {"O": 0.42, "Si": 0.0, "Hf": 0.58, "Tm": 0.0}, "threshold_shift_V": 0.377, "largest_force_left_eV_per_angstrom": 0.064, "dopants": {"Tm": {"effective_coordination_number": 4.87, "oxygen_bond_angstrom": 2.206, "share_of_its_oxygens_on_Si": 0.5, "share_of_its_oxygens_on_Hf": 0.7}}, "Si_O_Si_bridges": 42, "oxygens_on_one_Si": 12, "O_O_bonds": 0}, "structure_from_the_learned_potentials": {"cell_angstrom": [10.5, 10.5, 28.0], "elements": "O Si Si O O O Si O O O O Si O Si Si O Si Si O O O Si Si O O O O O O O O O Si O O O Si Si O O O Si O O O O Si O Si O Si O O O O Si O O Si Si O O Si Si O O Si O Si O O O Hf O O Hf O O Hf O O O Hf Hf Hf O O Hf O O Hf O O Hf O O O Hf O O O O O O Hf Hf O O O O O O O O O O O Hf Hf O O O O O O Hf Hf O O Hf O O Hf Hf Hf O O O O Hf O Hf Hf Hf Tm O Tm O Tm O O O O Tm", "tags": "1101111001111010111110111011011110010100000000110000011001111100100100001221221122211221221112221111111221112112122212211121221222112222211112211111111111", "positions_angstrom": [[1.678, 2.866, 9.785], [2.037, 8.251, 9.44], [0.545, 3.571, 8.902], [8.654, 3.036, 14.333], [10.154, 4.345, 9.964], [8.525, 4.885, 11.916], [3.911, 1.234, 11.479], [4.433, 6.752, 5.315], [5.133, 9.379, 5.811], [9.046, 9.894, 10.827], [4.856, 5.499, 9.536], [9.538, 5.507, 10.827], [8.656, 0.532, 13.103], [8.955, 9.348, 6.952], [8.097, 8.034, 15.573], [5.259, 4.156, 5.371], [0.507, 7.645, 12.064], [9.604, 9.934, 12.375], [1.706, 7.69, 13.171], [4.926, 1.485, 10.239], [0.835, 5.276, 14.835], [8.358, 6.497, 8.205], [4.614, 9.062, 10.876], [7.085, 2.595, 12.345], [2.332, 0.995, 11.215], [4.256, 7.725, 7.753], [8.857, 6.544, 9.759], [0.23, 6.112, 11.71], [6.817, 6.023, 8.129], [7.699, 9.256, 16.675], [9.608, 8.295, 12.575], [7.022, 7.965, 14.409], [6.027, 0.553, 9.444], [9.848, 2.943, 7.928], [9.446, 10.3, 8.166], [4.207, 10.188, 12.092], [4.066, 5.213, 5.749], [1.052, 2.012, 11.05], [5.896, 3.523, 7.782], [5.955, 1.586, 5.856], [10.474, 4.151, 5.638], [6.244, 3.152, 6.236], [1.408, 8.662, 7.989], [2.59, 8.597, 5.748], [10.284, 9.016, 6.026], [8.441, 7.936, 7.526], [7.133, 4.099, 11.691], [10.215, 1.463, 10.235], [6.064, 0.06, 6.47], [7.864, 3.404, 6.049], [1.165, 8.214, 6.456], [2.559, 4.74, 5.302], [1.379, 4.453, 7.805], [7.56, 1.086, 9.446], [0.735, 2.736, 12.436], [1.242, 4.994, 6.253], [0.971, 6.608, 6.284], [2.519, 6.692, 9.345], [7.816, 1.819, 13.62], [9.081, 0.456, 9.624], [5.969, 9.629, 10.216], [6.932, 4.053, 10.077], [9.262, 3.897, 6.713], [3.867, 6.323, 8.542], [3.34, 9.142, 9.867], [5.434, 0.229, 7.969], [4.122, 8.143, 6.154], [1.002, 8.373, 10.672], [6.134, 4.733, 8.843], [9.126, 5.378, 7.355], [7.634, 10.082, 6.312], [3.843, 5.244, 7.348], [2.542, 6.213, 14.69], [5.389, 7.681, 20.882], [5.388, 10.404, 20.688], [0.288, 9.633, 16.396], [8.888, 7.68, 20.88], [7.14, 5.194, 22.643], [3.537, 8.356, 16.6], [3.89, 8.211, 14.533], [8.891, 10.404, 20.689], [0.138, 2.754, 22.693], [8.888, 3.902, 22.27], [9.977, 2.128, 17.336], [4.624, 3.909, 13.652], [3.637, 5.195, 22.643], [8.886, 2.43, 20.88], [5.412, 9.308, 18.963], [3.638, 8.003, 22.695], [7.138, 2.753, 22.698], [8.581, 9.272, 18.715], [9.646, 8.502, 15.233], [9.767, 4.049, 16.538], [8.89, 9.151, 22.272], [0.139, 8.003, 22.695], [0.139, 10.445, 22.646], [6.018, 4.287, 15.05], [1.629, 3.854, 18.919], [3.756, 5.656, 13.236], [4.871, 7.695, 11.569], [6.999, 8.103, 19.1], [3.547, 3.883, 18.386], [7.005, 0.28, 18.666], [0.137, 5.195, 22.643], [1.889, 3.901, 22.27], [7.753, 4.306, 16.161], [3.9, 8.085, 18.549], [3.326, 4.052, 15.176], [7.138, 10.444, 22.646], [3.679, 0.902, 19.07], [4.991, 2.165, 16.668], [8.89, 5.154, 20.686], [6.473, 4.714, 17.56], [1.889, 10.404, 20.688], [5.389, 5.155, 20.687], [5.389, 2.43, 20.883], [7.909, 2.311, 16.989], [5.389, 3.901, 22.27], [7.138, 6.566, 21.17], [3.915, 6.308, 16.316], [4.084, 2.289, 12.655], [10.046, 8.202, 17.869], [1.889, 2.429, 20.88], [9.91, 0.175, 17.936], [3.638, 2.754, 22.696], [3.638, 1.314, 21.171], [4.652, 4.431, 16.854], [7.139, 8.003, 22.697], [1.888, 5.155, 20.687], [1.889, 9.151, 22.271], [0.098, 2.524, 19.192], [4.929, 9.97, 17.011], [0.138, 6.565, 21.169], [5.389, 9.151, 22.272], [0.137, 1.315, 21.17], [1.888, 7.681, 20.879], [3.638, 10.445, 22.646], [0.791, 5.484, 18.387], [1.652, 2.501, 17.212], [3.287, 1.322, 17.272], [6.009, 4.965, 12.45], [7.138, 1.315, 21.172], [3.638, 6.566, 21.169], [6.589, 0.808, 16.621], [5.504, 7.021, 13.353], [0.622, 10.278, 12.849], [0.284, 3.186, 14.43], [1.631, 7.733, 16.13], [10.459, 6.296, 16.683], [0.026, 1.12, 15.62], [2.374, 10.183, 16.18], [8.311, 6.44, 16.123], [6.757, 1.191, 14.668], [2.508, 9.622, 13.504]]}, "structure_after_r2SCAN": {"cell_angstrom": [10.5, 10.5, 28.0], "elements": "O Si Si O O O Si O O O O Si O Si Si O Si Si O O O Si Si O O O O O O O O O Si O O O Si Si O O O Si O O O O Si O Si O Si O O O O Si O O Si Si O O Si Si O O Si O Si O O O Hf O O Hf O O Hf O O O Hf Hf Hf O O Hf O O Hf O O Hf O O O Hf O O O O O O Hf Hf O O O O O O O O O O O Hf Hf O O O O O O Hf Hf O O Hf O O Hf Hf Hf O O O O Hf O Hf Hf Hf Tm O Tm O Tm O O O O Tm", "tags": "1101111001111010111110111011011110010100000000110000011001111100100100001221221122211221221112221111111221112112122212211121221222112222211112211111111111", "positions_angstrom": [[1.625, 2.807, 9.807], [2.002, 8.229, 9.432], [0.545, 3.571, 8.902], [8.478, 2.891, 14.294], [10.118, 4.294, 9.976], [8.432, 4.847, 11.922], [3.813, 1.121, 11.457], [4.433, 6.752, 5.315], [5.133, 9.379, 5.811], [8.947, 9.817, 10.749], [4.848, 5.486, 9.527], [9.468, 5.447, 10.831], [8.43, 0.397, 13.029], [8.955, 9.348, 6.952], [7.775, 7.957, 15.447], [5.259, 4.156, 5.371], [0.38, 7.611, 12.003], [9.429, 9.85, 12.312], [1.534, 7.687, 13.146], [4.837, 1.426, 10.237], [0.555, 5.259, 14.733], [8.358, 6.497, 8.205], [4.557, 9.017, 10.823], [6.99, 2.517, 12.254], [2.222, 0.895, 11.234], [4.256, 7.725, 7.753], [8.836, 6.515, 9.764], [0.168, 6.059, 11.697], [6.817, 6.023, 8.129], [7.376, 9.167, 16.541], [9.456, 8.212, 12.49], [6.775, 7.96, 14.227], [5.984, 0.532, 9.455], [9.848, 2.943, 7.928], [9.446, 10.3, 8.166], [4.134, 10.089, 12.068], [4.066, 5.213, 5.749], [0.969, 1.96, 11.07], [5.896, 3.523, 7.782], [5.955, 1.586, 5.856], [10.474, 4.151, 5.638], [6.244, 3.152, 6.236], [1.408, 8.662, 7.989], [2.59, 8.597, 5.748], [10.284, 9.016, 6.026], [8.441, 7.936, 7.526], [7.044, 4.045, 11.677], [10.125, 1.43, 10.282], [6.064, 0.06, 6.47], [7.864, 3.404, 6.049], [1.165, 8.214, 6.456], [2.559, 4.74, 5.302], [1.379, 4.453, 7.805], [7.508, 1.083, 9.441], [0.694, 2.687, 12.469], [1.242, 4.994, 6.253], [0.971, 6.608, 6.284], [2.51, 6.681, 9.335], [7.633, 1.706, 13.55], [9.019, 0.437, 9.609], [5.928, 9.602, 10.215], [6.914, 4.027, 10.061], [9.262, 3.897, 6.713], [3.867, 6.323, 8.542], [3.28, 9.158, 9.83], [5.434, 0.229, 7.969], [4.122, 8.143, 6.154], [0.933, 8.331, 10.637], [6.134, 4.733, 8.843], [9.126, 5.378, 7.355], [7.634, 10.082, 6.312], [3.843, 5.244, 7.348], [2.274, 6.169, 14.546], [4.943, 7.627, 20.667], [4.942, 10.35, 20.473], [-0.034, 9.53, 16.279], [8.443, 7.626, 20.665], [6.695, 5.14, 22.428], [3.209, 8.297, 16.476], [3.666, 8.111, 14.454], [8.445, 10.35, 20.474], [-0.308, 2.7, 22.478], [8.443, 3.848, 22.055], [9.535, 1.981, 17.151], [4.363, 3.853, 13.522], [3.192, 5.141, 22.428], [8.441, 2.376, 20.665], [5.058, 9.18, 18.8], [3.192, 7.949, 22.48], [6.692, 2.699, 22.484], [8.221, 9.156, 18.569], [9.352, 8.336, 15.152], [9.4, 4.008, 16.464], [8.444, 9.097, 22.057], [-0.307, 7.949, 22.48], [-0.306, 10.391, 22.431], [5.693, 4.227, 14.967], [1.185, 3.775, 18.683], [3.508, 5.597, 13.104], [4.771, 7.594, 11.406], [6.612, 7.964, 18.918], [3.092, 3.59, 18.074], [6.616, 0.181, 18.515], [-0.308, 5.141, 22.428], [1.443, 3.847, 22.055], [7.41, 4.234, 16.097], [3.502, 7.992, 18.426], [3.009, 3.942, 15.004], [6.693, 10.39, 22.43], [3.162, 0.882, 18.845], [4.642, 2.068, 16.469], [8.444, 5.1, 20.471], [6.104, 4.6, 17.489], [1.444, 10.35, 20.473], [4.943, 5.101, 20.472], [4.943, 2.376, 20.668], [7.511, 2.231, 16.878], [4.943, 3.847, 22.055], [6.692, 6.512, 20.955], [3.577, 6.212, 16.219], [3.966, 2.139, 12.665], [9.672, 8.073, 17.776], [1.443, 2.375, 20.666], [9.578, 0.061, 17.85], [3.193, 2.7, 22.481], [3.192, 1.26, 20.956], [4.32, 4.34, 16.693], [6.693, 7.949, 22.482], [1.442, 5.101, 20.472], [1.443, 9.097, 22.056], [-0.307, 2.447, 18.976], [4.621, 9.836, 16.864], [-0.308, 6.511, 20.954], [4.944, 9.097, 22.057], [-0.309, 1.261, 20.955], [1.442, 7.627, 20.664], [3.193, 10.391, 22.432], [0.48, 5.464, 18.193], [1.135, 2.518, 16.838], [2.859, 1.403, 17.073], [5.863, 4.872, 12.407], [6.692, 1.261, 20.957], [3.192, 6.512, 20.954], [6.207, 0.711, 16.474], [5.269, 6.942, 13.24], [0.43, 10.221, 12.804], [0.138, 3.144, 14.472], [1.315, 7.711, 16.02], [10.094, 6.251, 16.497], [-0.396, 0.893, 15.51], [2.089, 10.181, 15.942], [7.905, 6.362, 15.995], [6.506, 1.099, 14.543], [2.33, 9.647, 13.486]]}, "notes_on_the_results": {"known_limit": "Where our DFT code holds a lanthanide's 4f shell in the core, it uses pslibrary's PAW files with an added f projector. That projector was set by agreement with VASP, so a repeat in VASP isn't wholly independent. "}, "run_times": ["melt and quench of 2 cells with the learned potential PET-MAD, 64 runs (154 atoms): 1,906 to 5,126 s each on 4 vCPUs (AMD EPYC, Intel Xeon).", "r²SCAN relaxation in our DFT code, 128 runs (154 atoms): 114 to 823 s each on 16 vCPUs (AMD EPYC, Intel Xeon).", "HSE06 single point in our DFT code, 4 runs (154 atoms): 477 to 564 s each on 16 vCPUs (AMD EPYC)."]}